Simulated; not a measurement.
{"formula": "SrCaMg6", "space_group": "Amm2", "property": "plasma frequency and Fermi velocity", "method": {"name": "r²SCAN", "program": "The DFT code and BoltzTraP2 26.3.1", "known_error": "In our tests on 28 metals, its plasma frequencies missed the measured ones by 13% in the median and were mostly too high, most of all in the magnets Fe and FeSn, at 1.7 and 2.6 times the measured."}, "notes": ["BoltzTraP2 interpolated the bands from 2810 irreducible k-points. The sums over the Fermi surface are at 300 K, without spin–orbit coupling. The plasma frequency is Drude's, unscreened. All electrons are taken to have one mean free path λ, which isn't calculated. Correlations that make electrons heavier are left out."], "caution": "The crystal's structure or ground state is in some doubt; see the notes after the results.", "values": {"plasma_frequency_eV": 4.49, "rms_fermi_velocity_1e5_m_per_s": 6.06, "resistivity_times_mean_free_path_1e-16_ohm_m2": 15.6, "lowest_plasma_frequency_eV": 4.24, "highest_plasma_frequency_eV": 4.69, "resistivity_times_mean_free_path_along_best_axis_1e-16_ohm_m2": 14.4, "resistivity_times_mean_free_path_along_worst_axis_1e-16_ohm_m2": 17.2}, "structure": {"cell": {"a": 5.291, "b": 7.324, "c": 11.763}, "sites": [["Sr", "2a", 0, 0, 0], ["Ca", "2b", 0.5, 0, 0.2972], ["Mg", "2a", 0, 0, 0.4842], ["Mg", "2b", 0.5, 0, 0.8071], ["Mg", "4d", 0, 0.2145, 0.7337], ["Mg", "4e", 0.5, 0.2123, 0.563]], "relaxed_in": "r²SCAN", "starting_structure": "a calculated one from the Materials Project"}, "ground_state": {"method": "r²SCAN", "program": "dft", "energy_above_hull_meV_per_atom": 84, "magnetic_order": "none"}, "notes_on_the_results": {"notes": ["The plasma frequency is 4.69 eV along b, 4.54 along c and 4.24 along a, with a root mean square of 4.49. On their own k-mesh, these sums have 0.60 states per eV and atom at the Fermi level.", "The resistivity times λ is 14.4 × 10⁻¹⁶ Ω m² along b, 15.6 along c and 17.2 along a, with a harmonic mean of 15.6.", "The remaining notes are on the crystal's structure and ground state.", "Learned potentials relaxed some other structures of this formula and put them higher, and DFT didn't calculate them, so one may still be lower."]}, "run_times": {"this_property": ["r²SCAN single point with band energies (8 atoms, 192 k-points, bands at 64 k-points): 23 s on 4 vCPUs (Intel Xeon).", "r²SCAN single point with band energies, 8 runs (8 atoms, 192 k-points): from 13 s (bands at 392 k-points) to 65 s (bands at 2,810 k-points) on 16 vCPUs (AMD EPYC), summing to 3.2 min.", "BoltzTraP2, band interpolation and Boltzmann transport, 5 runs (8 atoms, 8 bands): from 6 s (64 irreducible k-points) to 53 s (2,810 irreducible k-points) on 4 vCPUs (AMD EPYC), summing to 87 s.", "Together these used 58 vCPU-minutes."]}}